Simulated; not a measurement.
{"formula": "SrPd6Sn4", "space_group": "P-6m2", "property": "orbital make-up of the electronic states", "method": {"name": "r²SCAN, with Löwdin's projections of the states", "program": "our DFT code", "known_error": "In our tests on 61 crystals, our DFT code and VASP agreed within 0.05 eV on a centre and 1 point on a share nine times in ten, but another choice of orbitals often changes a share by 10 to 60% of itself, and typically moves a centre by 0.1 eV, or by 0.3 for an early metal's d and 0.7 for a metal's p."}, "notes": ["Our DFT code projects the states on free atoms' orbitals, made orthogonal by Löwdin's method, and our own script averages over energy, so counts and shares are approximate.", "A shell's centre is the mean energy of the middle 80% of its filled states, over all its element's atoms, and its marks are the means around their 10% and 90% points. Its count includes its share of the bonds, so a formally empty shell has one too.", "Energies are from the Fermi level, and states are counted down to −12 eV, or −17 for Sn 5s and Sn 5p. A shell may have gaps between its marks, so its centre is a mean and needn't be a level. Weight in a distant band can pull a mark far out, and the centre too.", "Densities of states are of both spins, and are converged to about 5%, except beside narrow peaks and in dips. Those at the Fermi level are averaged over about 0.1 eV, so beside a steep edge they take in its tail.", "The rest of the states lies in shells that aren't named, such as most elements' outer s, or in no orbital, as between the atoms. Most metals' empty p shells aren't projected on, so their neighbours' counts and shares take in part of that weight.", "The empty d shell of Sr is projected on for the shares, and not for the counts.", "The d shell of Sr is wide enough to take in part of the neighbours' states, so its weight at the Fermi level can be too high.", "These states are calculated without spin–orbit coupling, which would split Sn 5p."], "structure": {"cell": {"a": 7.644, "c": 4.268}, "sites": [["Sr", "1a", 0, 0, 0], ["Pd", "3j", 0.5375, 0.4625, 0], ["Pd", "3k", 0.2053, 0.7947, 0.5], ["Sn", "1c", "1/3", "2/3", 0], ["Sn", "3k", 0.8054, 0.1946, 0.5]], "relaxed_in": "r²SCAN", "starting_structure": "a calculated one from the Alexandria database"}, "values": {"filled_shells": {"Pd 4d": {"electrons_per_atom": 9.4, "centre_eV": -3.28, "lower_mark_eV": -4.8, "upper_mark_eV": -2.0}, "Sn 5s": {"electrons_per_atom": 1.4, "centre_eV": -7.84, "lower_mark_eV": -9.9, "upper_mark_eV": -2.1}, "Sn 5p": {"electrons_per_atom": 2.7, "centre_eV": -3.44, "lower_mark_eV": -6.0, "upper_mark_eV": -0.6}}, "states_at_the_fermi_level_per_eV_per_atom": 0.36, "mean_states_per_eV_per_atom_in_ranges_from_the_fermi_level": {"−1.5 to 0 eV": 0.38, "−0.3 to 0 eV": 0.34, "0 to 0.3 eV": 0.4, "0 to 1.5 eV": 0.36}, "shares_at_the_fermi_level_percent": {"Sn 5p": 40, "Pd 4d": 33, "Sr 4d": 11, "Sn 5s": 5, "the rest": 11}, "states_at_the_fermi_level_per_eV_per_atom_of_its_element": {"Sr 4d": 0.44, "Pd 4d": 0.22, "Sn 5s": 0.047, "Sn 5p": 0.39}}, "ground_state": {"method": "r²SCAN", "program": "our DFT code", "energy_above_hull_meV_per_atom": 8, "magnetic_order": "none"}, "notes_on_the_results": {"notes": ["Within 1.5 eV of the Fermi level the density of states, per eV and atom and averaged over about 0.1 eV, is highest (0.48) at −0.80 eV. Within 1.5 eV of the Fermi level it is lowest (0.23) at +1.15 eV."]}, "run_times": {"this_property": ["Our DFT code, r²SCAN single point with density of states, 2 runs (11 atoms, 288 k-points, 1,500-point k-mesh for the density of states): 38 to 48 s each on 16 vCPUs (AMD EPYC).", "Of these, the runs added for the analysis of the shells (methods run: r²SCAN) used 10 vCPU-minutes.", "Of these, the runs added for the analysis of the Fermi level (methods run: r²SCAN) used 13 vCPU-minutes.", "A calculation may also rest on runs that weren't added for it."]}}